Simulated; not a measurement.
{"series": "CH2CHCHCH2* → CH2CHCCH2* + H*, on the clean faces of conductors", "what_changes": "the face", "about": "These values are gathered from the members' own records, and the series may have further members that aren't given here. A pair of members is compared in the methods that have both. The methods disagree on it if two put it in opposite orders, each by more than any stated margin, and it's otherwise too close to tell if one is within that margin. Signs are counted likewise. A percentage is null where the mean size is within the margin. Agreement between methods doesn't show that they're right.", "quantities": [{"quantity": "the reaction's energy, in eV", "methods_and_checks": ["Plane-wave PAW DFT. rev-vdW-DF2 made the structures and vibrations, from starts that learned potentials proposed, and r²SCAN+rVV10, optB88-vdW and RPBE are single points on those structures. optB88-vdW is close kin to rev-vdW-DF2, so their agreement shows little, and RPBE has no dispersion, so it binds large fragments too weakly. A star marks what is adsorbed. Each fragment is alone in its cell on a clean face, where a film that grows is crowded and rough. Energies are electronic, with no zero-point energy unless they say so. Against 9 binding energies of H, O and small molecules on Ru, Rh and Ir, derived from measurements, the mean absolute error was 0.33 eV (29% of the mean size) in rev-vdW-DF2, 0.49 (43%) in r²SCAN+rVV10, 0.33 (29%) in optB88-vdW and 0.29 (25%) in RPBE. In rev-vdW-DF2, all of them were too strong. RPBE's error is mostly that of NH₃ and two alkanes, which it binds too weakly or not at all. In rev-vdW-DF2, 7 differences between them of over 0.2 eV (0.61 on average) were 25% off, and 100% had the right sign. So rev-vdW-DF2 missed our pass mark (0.2 eV and 25%, with differences under 50% off and 85% right in sign). Trends between faces are barely tested. No measured case had a halogen, a precursor or a large ligand, or was on Mo or a compound."], "members": [{"member": "Ir(111)", "rev-vdW-DF2": -0.33, "r²SCAN+rVV10": -0.42, "optB88-vdW": -0.25, "RPBE": -0.27}, {"member": "Ir(211)", "rev-vdW-DF2": 0.2, "r²SCAN+rVV10": 0.1, "optB88-vdW": 0.28, "RPBE": 0.36}, {"member": "Mo(110)", "rev-vdW-DF2": -0.56, "r²SCAN+rVV10": -0.62, "optB88-vdW": -0.55, "RPBE": -0.54}, {"member": "Rh(111)", "rev-vdW-DF2": -0.04, "r²SCAN+rVV10": -0.06, "optB88-vdW": 0.06, "RPBE": 0.1}, {"member": "Rh(211)", "rev-vdW-DF2": 0.47, "r²SCAN+rVV10": 0.45, "optB88-vdW": 0.56, "RPBE": 0.91}, {"member": "Ru(10-15)", "rev-vdW-DF2": 0.27, "r²SCAN+rVV10": 0.21, "optB88-vdW": 0.42, "RPBE": 0.54}], "agreement": {"margin": 0.05, "all methods but RPBE": {"on_each_member's_sign": {"agree": 5, "disagree": 1}, "on_each_pair's_order": {"agree": 15, "disagree": 0}}, "all methods": {"on_each_member's_sign": {"agree": 5, "disagree": 1}, "on_each_pair's_order": {"agree": 15, "disagree": 0}}, "r²SCAN+rVV10 against rev-vdW-DF2": {"on_each_member's_sign": {"agree": 5, "disagree": 0, "too_close_to_tell": 1}, "on_each_pair's_order": {"agree": 15, "disagree": 0}, "mean_difference": -0.0583, "mean_absolute_difference_as_percent_of_the_mean_size": 18.7, "mean_absolute_difference_in_changes_between_members_as_percent_of_their_mean_size": 8.5}, "optB88-vdW against rev-vdW-DF2": {"on_each_member's_sign": {"agree": 5, "disagree": 0, "too_close_to_tell": 1}, "on_each_pair's_order": {"agree": 15, "disagree": 0}, "mean_difference": 0.085, "mean_absolute_difference_as_percent_of_the_mean_size": 27.3, "mean_absolute_difference_in_changes_between_members_as_percent_of_their_mean_size": 10.7}, "RPBE against rev-vdW-DF2": {"on_each_member's_sign": {"agree": 5, "disagree": 0, "too_close_to_tell": 1}, "on_each_pair's_order": {"agree": 15, "disagree": 0}, "mean_difference": 0.182, "mean_absolute_difference_as_percent_of_the_mean_size": 58.3, "mean_absolute_difference_in_changes_between_members_as_percent_of_their_mean_size": 38.2}}}, {"quantity": "the barrier, as the rise from the reactants to the highest of them, the top and the products, in eV", "methods_and_checks": ["Plane-wave PAW DFT. rev-vdW-DF2 made the structures and vibrations, from starts that learned potentials proposed, and r²SCAN+rVV10, optB88-vdW and RPBE are single points on those structures. optB88-vdW is close kin to rev-vdW-DF2, so their agreement shows little, and RPBE has no dispersion, so it binds large fragments too weakly. A star marks what is adsorbed. Each fragment is alone in its cell on a clean face, where a film that grows is crowded and rough. Energies are electronic, with no zero-point energy unless they say so. Against 15 barriers of small molecules on Ru, Rh, Ir and NiAl, derived from measurements (three are those of functionals that match molecular beams, one of them RPBE), the mean absolute error was 0.41 eV (46% of the mean size) in rev-vdW-DF2, 0.50 (55%) in r²SCAN+rVV10, 0.35 (39%) in optB88-vdW and 0.16 (18%) in RPBE. On average rev-vdW-DF2 put the 7 from the gas 0.56 eV (77%) too low, the 5 splittings on the surface 0.29 eV (31%) too low and the 3 recombinations 0.28 eV (22%) too high. In rev-vdW-DF2, 29 differences between them of over 0.2 eV (0.87 on average) were 58% off, and 86% had the right sign. So rev-vdW-DF2 missed our pass mark (0.2 eV and 25%, with differences under 50% off and 85% right in sign). RPBE met it. Trends between faces are barely tested. No measured case had a halogen, a precursor or a large ligand, or was on Mo or a silicide."], "members": [{"member": "Ir(111)", "rev-vdW-DF2": 0.27, "r²SCAN+rVV10": 0.21, "optB88-vdW": 0.39, "RPBE": 0.34}, {"member": "Ir(211)", "rev-vdW-DF2": 0.84, "r²SCAN+rVV10": 0.78, "optB88-vdW": 0.93, "RPBE": 1.0}, {"member": "Mo(110)", "rev-vdW-DF2": 0.35, "r²SCAN+rVV10": 0.37, "optB88-vdW": 0.38, "RPBE": 0.38}, {"member": "Rh(111)", "rev-vdW-DF2": 0.43, "r²SCAN+rVV10": 0.43, "optB88-vdW": 0.53, "RPBE": 0.58}, {"member": "Rh(211)", "rev-vdW-DF2": 0.96, "r²SCAN+rVV10": 0.99, "optB88-vdW": 1.02, "RPBE": 1.15}, {"member": "Ru(10-15)", "rev-vdW-DF2": 0.91, "r²SCAN+rVV10": 0.9, "optB88-vdW": 1.09, "RPBE": 1.23}], "agreement": {"margin": 0.05, "all methods but RPBE": {"on_each_member's_sign": {"agree": 6, "disagree": 0}, "on_each_pair's_order": {"agree": 13, "disagree": 1, "too_close_to_tell": 1}}, "all methods": {"on_each_member's_sign": {"agree": 6, "disagree": 0}, "on_each_pair's_order": {"agree": 13, "disagree": 1, "too_close_to_tell": 1}}, "r²SCAN+rVV10 against rev-vdW-DF2": {"on_each_member's_sign": {"agree": 6, "disagree": 0}, "on_each_pair's_order": {"agree": 14, "disagree": 0, "too_close_to_tell": 1}, "mean_difference": -0.0133, "mean_absolute_difference_as_percent_of_the_mean_size": 4.8, "mean_absolute_difference_in_changes_between_members_as_percent_of_their_mean_size": 12.6}, "optB88-vdW against rev-vdW-DF2": {"on_each_member's_sign": {"agree": 6, "disagree": 0}, "on_each_pair's_order": {"agree": 13, "disagree": 0, "too_close_to_tell": 2}, "mean_difference": 0.0967, "mean_absolute_difference_as_percent_of_the_mean_size": 15.4, "mean_absolute_difference_in_changes_between_members_as_percent_of_their_mean_size": 17.0}, "RPBE against rev-vdW-DF2": {"on_each_member's_sign": {"agree": 6, "disagree": 0}, "on_each_pair's_order": {"agree": 13, "disagree": 0, "too_close_to_tell": 2}, "mean_difference": 0.153, "mean_absolute_difference_as_percent_of_the_mean_size": 24.5, "mean_absolute_difference_in_changes_between_members_as_percent_of_their_mean_size": 32.9}}}]}